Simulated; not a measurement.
{"formula": "Nb2VMo3", "space_group": "P4/mmm", "property": "Bader charges", "method": {"name": "r²SCAN, with Bader's analysis of the density", "program": "our DFT code", "known_error": "In our tests on over 100 crystals, our DFT code's and VASP's mean charges of an element differed by 0.01 e in the median, and by about 0.3 e at most, in perchlorates, where our DFT code's match a calculation with all the electrons."}, "notes": ["A Bader charge is not an oxidation state: in a salt it's usually smaller, and in an alloy it also counts how the atoms share the space.", "Our own script averages the atoms' charges, and gives any maximum of the density on a bond between two like atoms of a non-metal or metalloid to those atoms.", "Electrons between the atoms, as in an electride, count as an atom's unless the density has a maximum there."], "values": {"mean_charges_e": {"Nb": 0.55, "V": 0.66, "Mo": -0.59}, "mean_basin_volumes_Å3": {"Nb": 14.8, "V": 11.3, "Mo": 18.2}}, "structure": {"cell": {"a": 3.169, "c": 9.503}, "sites": [["Nb", "2g", 0, 0, 0.3294], ["V", "1a", 0, 0, 0], ["Mo", "1d", 0.5, 0.5, 0.5], ["Mo", "2h", 0.5, 0.5, 0.1578]], "relaxed_in": "r²SCAN", "starting_structure": "a calculated one from the Alexandria database"}, "ground_state": {"method": "r²SCAN", "program": "our DFT code", "energy_above_hull_meV_per_atom": 29, "magnetic_order": "none"}, "run_times": {"this_property": ["Our DFT code, r²SCAN single point with Bader charges (6 atoms, 968 k-points): 22 s on 4 vCPUs (AMD EPYC)."]}}